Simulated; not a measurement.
{"formula": "LiAc2BiO6", "space_group": "P2_1/c", "property": "band gap", "method": {"name": "HSE06, without phonons or spin–orbit coupling, but for the values that name the coupling", "program": "dft", "known_error": "In our tests on 150 semiconductors to which it gave 1 to 4 eV, HSE06 missed the measured gap by 0.3 eV on average, and was up to about 1 eV too narrow in ionic ones."}, "notes": ["The change that spin–orbit coupling makes to the gap is from HSE06 made self-consistent with it.", "Coordinates of k are in the reciprocal axes of the conventional cell."], "values": {"band_gap_eV": 3.63, "gap_type": "indirect", "valence_top_at": "zone-boundary point k = (0.5, 0, 0)", "conduction_bottom_at": "Γ", "least_direct_gap_eV": 3.86, "least_direct_gap_at": "Γ", "band_gap_with_spin_orbit_eV": 3.63, "least_direct_gap_with_spin_orbit_eV": 3.88}, "structure": {"cell": {"a": 5.843, "b": 5.945, "c": 10.095, "beta": 125.07}, "sites": [["Li", "2a", 0, 0, 0], ["Bi", "2d", 0.5, 0, 0.5], ["Ac", "4e", 0.2394, 0.0444, 0.749], ["O", "4e", 0.169, 0.2028, 0.4558], ["O", "4e", 0.2518, 0.7141, 0.453], ["O", "4e", 0.3392, 0.0258, 0.2537]], "relaxed_in": "r²SCAN", "starting_structure": "a calculated one from the Alexandria database"}, "ground_state": {"method": "r²SCAN", "program": "dft", "energy_above_hull_meV_per_atom": 0, "band_gap_eV": 2.68, "band_gap_with_spin_orbit_eV": 2.69, "magnetic_order": "none"}, "run_times": {"this_property": ["HSE06 single point with band energies, 2 runs (20 atoms): 24 s (18 k-points, bands at 1 k-point) and 36 s (36 k-points, bands at 9 k-points) on 32 vCPUs (Intel Xeon).", "HSE06+SOC single point with band energies (20 atoms, 18 k-points, bands at 1 k-point): 12 min on 32 vCPUs (Intel Xeon).", "Together these used 7.1 vCPU-hours."]}}